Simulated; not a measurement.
{"series": "AlH2(EtCp)* (EtCp is ethylcyclopentadienyl, C7H9), on the clean faces of conductors", "what_changes": "the face", "about": "These values are gathered from the members' own records, and the series may have further members that aren't given here. A pair of members is compared in the methods that have both. The methods disagree on it if two put it in opposite orders, each by more than any stated margin, and it's otherwise too close to tell if one is within that margin. Signs are counted likewise. A percentage is null where the mean size is within the margin. Agreement between methods doesn't show that they're right.", "quantities": [{"quantity": "the energy of AlH2(EtCp)(g) → AlH2(EtCp)*, in eV", "methods_and_checks": ["Plane-wave PAW DFT. rev-vdW-DF2 made the structures and vibrations, from starts that learned potentials proposed, and r²SCAN+rVV10, optB88-vdW and RPBE are single points on those structures. optB88-vdW is close kin to rev-vdW-DF2, so their agreement shows little, and RPBE has no dispersion, so it binds large fragments too weakly. A star marks what is adsorbed. Each fragment is alone in its cell on a clean face, where a film that grows is crowded and rough. Energies are electronic, with no zero-point energy unless they say so. Against 9 binding energies of H, O and small molecules on Ru, Rh and Ir, derived from measurements, the mean absolute error was 0.33 eV (29% of the mean size) in rev-vdW-DF2, 0.49 (43%) in r²SCAN+rVV10, 0.33 (29%) in optB88-vdW and 0.29 (25%) in RPBE. In rev-vdW-DF2, all of them were too strong. RPBE's error is mostly that of NH₃ and two alkanes, which it binds too weakly or not at all. In rev-vdW-DF2, 7 differences between them of over 0.2 eV (0.61 on average) were 25% off, and 100% had the right sign. So rev-vdW-DF2 missed our pass mark (0.2 eV and 25%, with differences under 50% off and 85% right in sign). Trends between faces are barely tested. No measured case had a halogen, a precursor or a large ligand, or was on Mo or a compound. In all 26 whole reactions that were checked against tabulated enthalpies (of metal halides, carbonyls and RuO₄), all four methods put the way from the gaseous precursor to the film too far uphill, by a mean 1.6 to 1.9 eV a molecule (47% to 57% of the mean size). Their spread doesn't show this error, and how it's shared among the steps is unknown."], "members": [{"member": "CoAl(110)", "note": "It has a ring that lies on the slab, and holds its Al by only one carbon, so it's well on the way to splitting. In DFT 1 of its 4 starts didn't stay whole, and the lowest of those became Al(EtCp)* + 2 H*, so this minimum may be a high and short-lived one, whose energy is no guide to how strongly the face binds it.", "rev-vdW-DF2": -3.94, "r²SCAN+rVV10": -4.6, "optB88-vdW": -3.64, "RPBE": -1.93}, {"member": "IrAl(110)", "note": "It is 0.12 eV higher in rev-vdW-DF2 in the lowest pose found with no bond past the usual limit. It has a pose 0.74 eV lower in rev-vdW-DF2 that counts as broken, though its Al–H distance is only 2.25 Å, so its energy depends on where a bond is taken to end. In DFT 2 of its 7 starts didn't stay whole, and the lowest of those became Al(EtCp)* + 2 H*, so this minimum may be a high and short-lived one, whose energy is no guide to how strongly the face binds it.", "rev-vdW-DF2": -3.37, "r²SCAN+rVV10": -3.84, "optB88-vdW": -3.24, "RPBE": -1.89}, {"member": "NiAl(100)", "note": "It has a ring that lies on the slab, and holds its Al by only one carbon, so it's well on the way to splitting.", "rev-vdW-DF2": -3.49, "r²SCAN+rVV10": -3.79, "optB88-vdW": -3.52, "RPBE": -1.83}, {"member": "NiAl(110)", "note": "In DFT 3 of its 6 starts didn't stay whole, and the lowest of those became AlH(EtCp)* + H*, so this minimum may be a high and short-lived one, whose energy is no guide to how strongly the face binds it.", "rev-vdW-DF2": -2.26, "r²SCAN+rVV10": -2.73, "optB88-vdW": -2.17, "RPBE": -1.24}, {"member": "Ni₂Al₃(10-11)", "note": "It has a ring that lies on the slab, and holds its Al by only one carbon, so it's well on the way to splitting.", "rev-vdW-DF2": -2.45, "r²SCAN+rVV10": -2.73, "optB88-vdW": -2.46, "RPBE": -0.83}, {"member": "RuAl(100)", "rev-vdW-DF2": -2.63, "r²SCAN+rVV10": -2.85, "optB88-vdW": -2.67, "RPBE": -1.5}, {"member": "RuAl(110)", "note": "It has a ring that lies on the slab, and holds its Al by only one carbon, so it's well on the way to splitting.", "rev-vdW-DF2": -4.43, "r²SCAN+rVV10": -4.92, "optB88-vdW": -4.16, "RPBE": -2.45}], "agreement": {"margin": 0.05, "all methods but RPBE": {"on_each_member's_sign": {"agree": 7, "disagree": 0}, "on_each_pair's_order": {"agree": 19, "disagree": 0, "too_close_to_tell": 2}}, "all methods": {"on_each_member's_sign": {"agree": 7, "disagree": 0}, "on_each_pair's_order": {"agree": 18, "disagree": 2, "too_close_to_tell": 1}}, "r²SCAN+rVV10 against rev-vdW-DF2": {"on_each_member's_sign": {"agree": 7, "disagree": 0}, "on_each_pair's_order": {"agree": 19, "disagree": 0, "too_close_to_tell": 2}, "mean_difference": -0.413, "mean_absolute_difference_as_percent_of_the_mean_size": 12.8, "mean_absolute_difference_in_changes_between_members_as_percent_of_their_mean_size": 18.5}, "optB88-vdW against rev-vdW-DF2": {"on_each_member's_sign": {"agree": 7, "disagree": 0}, "on_each_pair's_order": {"agree": 21, "disagree": 0}, "mean_difference": 0.101, "mean_absolute_difference_as_percent_of_the_mean_size": 3.9, "mean_absolute_difference_in_changes_between_members_as_percent_of_their_mean_size": 17.0}, "RPBE against rev-vdW-DF2": {"on_each_member's_sign": {"agree": 7, "disagree": 0}, "on_each_pair's_order": {"agree": 18, "disagree": 2, "too_close_to_tell": 1}, "mean_difference": 1.56, "mean_absolute_difference_as_percent_of_the_mean_size": 48.3, "mean_absolute_difference_in_changes_between_members_as_percent_of_their_mean_size": 46.9}}}]}